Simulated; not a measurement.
{"formula": "MnFe", "space_group": "C2/m", "property": "orbital make-up of the electronic states", "method": {"name": "r²SCAN, with Löwdin's projections of the states", "program": "our DFT code", "known_error": "In our tests on 61 crystals, our DFT code and VASP agreed within 0.05 eV on a centre and 1 point on a share nine times in ten, but another choice of orbitals often changes a share by 10 to 60% of itself, and typically moves a centre by 0.1 eV, or by 0.3 for an early metal's d and 0.7 for a metal's p."}, "notes": ["Our DFT code projects the states on free atoms' orbitals, made orthogonal by Löwdin's method, and our own script averages over energy, so counts and shares are approximate.", "A shell's centre is the mean energy of the middle 80% of its filled states, over all its element's atoms, and its marks are the means around their 10% and 90% points. Its count includes its share of the bonds, so a formally empty shell has one too.", "Energies are from the Fermi level, and states are counted down to −12 eV. A shell may have gaps between its marks, so its centre is a mean and needn't be a level. Weight in a distant band can pull a mark far out, and the centre too.", "Densities of states are of both spins, and are converged to about 5%, except beside narrow peaks and in dips. Those at the Fermi level are averaged over about 0.1 eV, so beside a steep edge they take in its tail.", "The rest of the states lies in shells that aren't named, such as most elements' outer s, or in no orbital, as between the atoms. Most metals' empty p shells aren't projected on, so their neighbours' counts and shares take in part of that weight.", "The remaining notes are on the crystal's structure and ground state.", "r²SCAN puts the magnetic metals Cr, Fe and Co too low in energy beside many of their compounds, so one that has been made can seem unstable, most of all where that element is among its competing phases.", "A non-collinear magnetic order, of which none was calculated, may be lower.", "r²SCAN can give a metal moments that are too large, or that the real one lacks, and can choose the wrong order.", "r²SCAN's large moments on Mn made several metals' volumes over 5% too large in our tests."], "caution": "The crystal's structure or ground state is in some doubt; see the notes after the results.", "values": {"filled_shells": {"Mn 3d": {"electrons_per_atom": 5.7, "centre_eV": -2.71, "lower_mark_eV": -4.6, "upper_mark_eV": -1.1}, "Fe 3d": {"electrons_per_atom": 6.7, "centre_eV": -2.77, "lower_mark_eV": -4.6, "upper_mark_eV": -0.8}}, "states_at_the_fermi_level_per_eV_per_atom": 0.6, "mean_states_per_eV_per_atom_in_ranges_from_the_fermi_level": {"−1.5 to 0 eV": 0.98, "−0.3 to 0 eV": 0.61, "0 to 0.3 eV": 0.64, "0 to 1.5 eV": 1.0}, "shares_at_the_fermi_level_percent": {"Fe 3d": 49, "Mn 3d": 28, "the rest": 24}, "states_at_the_fermi_level_per_eV_per_atom_of_its_element": {"Mn 3d": 0.33, "Fe 3d": 0.59}}, "structure": {"cell": {"a": 9.633, "b": 2.615, "c": 4.587, "beta": 114.83}, "sites": [["Mn", "4i", 0.1234, 0, 0.475], ["Fe", "4i", 0.3765, 0, 0.0113]], "relaxed_in": "r²SCAN", "starting_structure": "a calculated one from the Alexandria database"}, "ground_state": {"method": "r²SCAN", "program": "our DFT code", "energy_above_hull_meV_per_atom": 156, "magnetic_order": "antiferromagnetic"}, "notes_on_the_results": {"notes": ["Within 1.5 eV of the Fermi level the density of states, per eV and atom and averaged over about 0.1 eV, is highest (1.70) at the lower end of that range. Within 1.5 eV of the Fermi level it is lowest (0.59) at −0.05 eV.", "The remaining notes are on the crystal's structure and ground state.", "Another structure of this formula, one from the Materials Project in space group P4/mmm, lies 41 meV per atom below the crystal."]}, "run_times": {"this_property": ["Our DFT code, r²SCAN single point with density of states (8 atoms, 14×14×14 k-mesh, 26×26×26 k-mesh for the density of states, spin-polarised): 3.6 min on 16 vCPUs (AMD EPYC)."]}}